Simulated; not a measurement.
{"formula": "PtAu2Zn3", "space_group": "P4/mmm", "property": "plasma frequency and Fermi velocity", "method": {"name": "r²SCAN", "program": "The DFT code and BoltzTraP2 26.3.1", "known_error": "In our tests on 28 metals, its plasma frequencies missed the measured ones by 13% in the median and were mostly too high, most of all in the magnets Fe and FeSn, at 1.7 and 2.6 times the measured."}, "notes": ["BoltzTraP2 interpolated the bands from 510 irreducible k-points. The sums over the Fermi surface are at 300 K, without spin–orbit coupling. The plasma frequency is Drude's, unscreened. All electrons are taken to have one mean free path λ, which isn't calculated. Correlations that make electrons heavier are left out."], "values": {"plasma_frequency_eV": 7.51, "rms_fermi_velocity_1e5_m_per_s": 10.4, "resistivity_times_mean_free_path_1e-16_ohm_m2": 10.3, "lowest_plasma_frequency_eV": 7.03, "highest_plasma_frequency_eV": 8.39, "resistivity_times_mean_free_path_along_best_axis_1e-16_ohm_m2": 9.39, "resistivity_times_mean_free_path_along_worst_axis_1e-16_ohm_m2": 10.7}, "structure": {"cell": {"a": 2.925, "c": 10.627}, "sites": [["Pt", "1a", 0, 0, 0], ["Au", "2g", 0, 0, 0.3299], ["Zn", "1d", 0.5, 0.5, 0.5], ["Zn", "2h", 0.5, 0.5, 0.1562]], "relaxed_in": "r²SCAN", "starting_structure": "a calculated one from the Alexandria database"}, "ground_state": {"method": "r²SCAN", "program": "dft", "energy_above_hull_meV_per_atom": 22, "magnetic_order": "none"}, "notes_on_the_results": {"notes": ["The plasma frequency is 7.03 eV in the ab plane and 8.39 along c, with a root mean square of 7.51. On their own k-mesh, these sums have 0.30 states per eV and atom at the Fermi level.", "The resistivity times λ is 10.7 × 10⁻¹⁶ Ω m² in the ab plane and 9.39 along c, with a harmonic mean of 10.3."]}, "run_times": {"this_property": ["r²SCAN single point with band energies, 4 runs (6 atoms, 484 k-points): from 12 s (bands at 84 k-points) to 26 s (bands at 320 k-points) on 4 vCPUs (AMD EPYC), summing to 79 s.", "r²SCAN single point with band energies (6 atoms, 484 k-points, bands at 510 k-points): 9 s on 16 vCPUs (AMD EPYC).", "BoltzTraP2, band interpolation and Boltzmann transport, 3 runs (6 atoms, 7 bands): from 12 s (510 irreducible k-points) to 14 s (225 irreducible k-points) on 4 vCPUs (AMD EPYC), summing to 40 s.", "Together these used 10 vCPU-minutes."]}}